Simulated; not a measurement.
{"film": "amorphous In–Ga oxide (In:Ga = 2:1)", "defect": "one added H", "series": "Added H atoms in amorphous In–Ga oxide (In:Ga = 2:1), from site to site", "method": "Plane-wave PAW DFT in our DFT code, at the one k-point (¼, ¼, ¼) and at the film's own fixed lattice. r²SCAN found the structures, with the middle of a smooth cutoff at 330 eV in the searches and then at 540 eV. HSE06, DD-PBE0 and HISS are single points at those structures, at 510 eV. DD-PBE0 has 1/ε∞ = 0.259 of exact exchange, by the film's calculated ε∞, and HISS is a double range-separated hybrid. An even number of electrons was relaxed without spin, and then tested for a lower magnetic state in r²SCAN, but in the hybrids only at saddles with a narrow gap. \"HSE06, relaxed\" is no single point, but has each structure converged again in HSE06. At each charge DFT relaxed starting structures about the site, and for a full shell that stayed there a learned potential proposed more. The lowest form at the site was taken, which needn't be the lowest in the cell. Where hops were searched, it then settled, step by step, into any lower minimum that it reaches with its electrons kept, either over less than 0.2 eV or, if that minimum is no hop away, by a way no higher than its lowest hop. Values are for the settled form unless they say otherwise. H was searched throughout one sphere, of radius 3.5 Å about an O, so its forms lie at different places. At +1 it's a hydroxyl. At −1 it was searched as H⁻ on metal, and separately as a hydroxyl beside two electrons that metals trap within 4.2 Å of the H, and a level takes the lower of those in each method unless it says otherwise. That second search mostly began by drawing two metals together as the O between them made way. It had no learned potential, hops or settling, so how fast its form arises is unknown, and charge 0 wasn't started from it. A formation energy has the Fermi level at the conduction edge, counts O from ½O₂ and H from ½H₂ at rest, and has Kumagai and Oba's correction for a charge's images. A level (q/q′) is the Fermi level at which those charges tie. Levels are counted from the same method's conduction edge in the perfect cell, with its atoms at rest, so a negative one is in the gap and a positive one in the band. That edge is at Γ, from a 2×2×2 mesh. Electrons that spread over more than a quarter of the atoms are the band's, and give no value. Atoms' shares and charges, lengths and harmonic wavenumbers are r²SCAN's. A free energy adds the ideal gas and three modes for each atom that comes or goes, and no other change in the film's vibrations or edges. To see whether the glass itself had relaxed, each full shell's form was undone, with any missing O put back in the best of up to 25 holes. A form one hop away wasn't, and may include such a gain. It's the end of one of the lowest few hops, and others may end lower. In, Ga and Zn count as bonded to O within 2.65, 2.35 and 2.5 Å, and to H within 2.45, 2.2 and 2.25. A bond to O is broken or made if it passes that by 0.15 Å on both sides. Coordinates are in Å from the O, the vacant site, the H or the middle of two H.", "film's_making": "The film is modelled by 8 cubic, periodic and stoichiometric cells of 180 atoms, with no surface and no hydrogen of their own. A learned potential cooled each from a melt, at 10 K/ps from 1,900 to 700 K, at no pressure. r²SCAN relaxed the cells to zero pressure, though a cube keeps a shear stress of about 1 GPa, and aged them: it put a vacancy (neutral, and +2) or a proton at each O, or a hydride beside each metal atom, relaxed, undid that and relaxed again, and kept any form that was over 0.04 eV lower with no O–O or metal–metal bond. A wider search can still find lower ones. A sputtered or ALD film isn't made so, and its structure may differ.", "known_errors": "At 34 sites r²SCAN's search was repeated with twice the effort and another seed. Of their 60 forms, 49 kept their energy within 0.05 eV. Seven came out lower, by up to 0.4 eV (about 30% of r²SCAN's gap), and four higher, by up to 0.75. Forms in five compositions were relaxed again in cells eight times as large, in r²SCAN at the lower cutoff and with no new search. Some bare vacancies then gave their electrons to the band, and fell by 0.4 to 1.5 eV (30% of r²SCAN's gap or more), so the small cell can hold forms that a film wouldn't. They were all three neutral ones whose filled level lay within 0.3 eV of the conduction edge, three of 13 from there to 0.7, and seven of nine at +1 within 0.6, but none of 13 deeper forms. With electrons kept at the defect, 39 levels moved by 0.05 eV (root mean square; 4% of that gap), and 81 formation energies by 0.06, but 20 others, in which more than five atoms move over 0.5 Å, by 0.18 (15%). At the same structures, 16 r²SCAN levels differed in VASP by 0.04 eV, and 40 formation energies by 0.07 (root mean squares; 3 and 5% of the gap). From each method's conduction edge, 29 levels lay on average 0.57 eV higher in r²SCAN than in the RPA with G₀W₀'s edge, and 0.40 higher in HSE06 (19 and 14% of G₀W₀'s gap). DD-PBE0's and HISS's differed from the RPA's by 2 and 5% of it (root mean squares), though their gaps are 17% wider. Those tests were made before the hydroxyl was searched at −1. With about twice the starts its energy stayed within 0.05 eV at 17 of 24 sites, fell at six, by up to 0.3 eV (about 25% of r²SCAN's gap), and rose at one, by 0.4. A site then also starts from the whole cell's other minima, which lowered about one in eight, by a median of 0.3 eV and up to 1.2. Others may be missed by as much. In cells eight times as large, 20 forms with two electrons trapped beside one H were relaxed again too. Five of the nine whose filled level lay over r²SCAN's conduction edge or within 0.3 eV of it gave them to the band, but none of 11 deeper ones. With their electrons kept, their levels moved by 0.05 eV (root mean square; 3% of r²SCAN's gap). With the hydroxyl, 13 r²SCAN levels differed in VASP by 0.02 eV (2% of the gap), and 11 lay on average 0.57 eV over the RPA's, HSE06's 0.36 over, DD-PBE0's 0.04 under and HISS's 0.06 over (19, 12, 1 and 2% of G₀W₀'s gap). The correction for images puts its whole charge at the H, which by a model of two point charges lowers its level by about 0.02 eV.", "lab_check": "We found no measured thermodynamic level or formation energy of this defect in an amorphous film, so those and their trends with composition are unchecked. r²SCAN and HSE06 make H a shallow donor in crystalline ZnO, In₂O₃ and β-Ga₂O₃, as H or muonium is observed to be, while DD-PBE0 and HISS put its (+1/−1) level 0.3 eV under β-Ga₂O₃'s conduction edge. In dense amorphous InGaZnO₄ each method makes the lowest H⁺ stabler than the lowest H⁻ up to the conduction edge, in all eight cells, and in HSE06 no neutral atom was stable at any of 58 sites, as measured carriers and muons imply. A hydroxyl beside two trapped electrons, which was searched after that check, is stabler than the cell's lowest H⁺ at the edge in one of them in DD-PBE0 and HISS, and in none in r²SCAN or HSE06. With no bar set, H⁻'s filled level there (at the 50 or so sites where it stood out from the valence band) was on average 27% shallower in HSE06 than a measured state that grows with H but may be OH's, and 3 to 6% deeper in HISS and DD-PBE0. Five of hydrogen's harmonic wavenumbers in crystalline ZnO and In₂O₃ were 5.3% from measured ones in r²SCAN (root mean square, with the stretches' anharmonicity taken out), which just misses our bar of 5%. HSE06's gap of amorphous InGaZnO₄ is 21% under measured ones, and DD-PBE0's and HISS's are 8 to 9% over.", "cell": {"atoms": "In48 Ga24 O108", "side_Å": 13.19, "film's_density_g/cm³": 6.44}, "site": "cell 3, site 124, an O that was chosen at random, apart from its cell's others", "cell's_gap_eV": {"r²SCAN": 1.37, "HSE06": 2.39, "DD-PBE0": 3.17, "HISS": 3.37, "HSE06, relaxed": 2.44}, "calculated_static_permittivity_in_the_correction": 14.8, "charges": [{"charge": "+1", "starting_structures": "53, of which 7 went to another place or bonding", "hydrogen_is": "a hydroxyl", "hydrogen": [{"nearest_O_Å": 1.02, "next_O_Å": 1.54, "between_those_O_Å": 2.54, "nearest_O's_metals": "In at 2.17 Å (6 O), In at 2.20 Å (6 O), In at 2.44 Å (6 O)", "Bader_charge_e": 0.63}], "from_the_chosen_site_Å": 1.58, "film's_change": {"furthest_move": "O by 0.52 Å", "move_over_0.5_Å": "1 O"}, "atoms_within_3.5_Å_xyz": "H 0.00 0.00 0.00; O -0.44 -0.72 -0.58; O 0.33 1.20 0.91; O 0.99 -1.29 1.81; In -1.28 0.62 -2.11; In -1.06 -1.91 1.45; In 0.88 -1.81 -1.91; Ga 0.61 0.50 2.68; O 3.10 0.07 -0.21; In -0.81 2.91 0.74; O -2.00 2.24 -0.92; Ga 2.72 -1.45 0.80; In 2.43 1.92 0.74; O -1.22 -0.30 2.95; O 0.49 1.59 -2.76; O 1.93 -2.72 -0.30; O -3.02 -1.14 1.08", "H's_wavenumbers_cm⁻¹": [2653, 1240, 1069], "formation_energy_eV": {"r²SCAN": -1.49, "HSE06": -1.41, "DD-PBE0": -1.08, "HISS": -1.13, "HSE06, relaxed": -1.37}, "of_which_the_images'_correction_in_r²SCAN_eV": 0.11, "to_add_for_a_free_energy_eV": {"for its H, against 0.05 bar of H₂": {"100 °C": 0.43, "250 °C": 0.55}}}, {"charge": "0", "searched_without": "any start from the hydroxyl beside trapped electrons, which with one electron may be a form too, and the lowest", "starting_structures": "2, of which 1 trapped their charge elsewhere in the film and 1 gave electrons to the conduction band", "no_form": "r²SCAN found none here, and the hybrids weren't tried."}, {"charge": "−1", "searched_as": "H⁻ on metal", "starting_structures": "45, of which 3 went to another place or bonding and 15 gave electrons to the conduction band", "hydrogen_is": "H on metal", "hydrogen": [{"nearest_O_Å": 2.423, "its_metals": "In at 1.93 Å (5 O), In at 1.94 Å (4 O)", "Bader_charge_e": -0.5}], "from_the_chosen_site_Å": 2.6, "film's_change": {"furthest_move": "O by 1.11 Å", "move_over_0.5_Å": "3 O", "bonds_broken": "2 In–O and 1 Ga–O", "bonds_made": "1 In–O"}, "atoms_within_3.5_Å_xyz": "H 0.00 0.00 0.00; In -0.91 -1.05 1.33; In 1.43 1.22 -0.47; Ga -1.56 0.50 -1.65; O 0.21 0.79 -2.28; O -1.04 0.96 2.15; O -2.45 -0.68 -0.52; O 2.62 -0.41 -0.05; O 0.91 -1.92 1.98; O 0.74 2.83 0.57; O -1.80 2.23 -1.02; O -0.93 -2.90 0.20; In -1.34 2.73 1.02; Ga -1.95 -2.42 -1.21; In 1.01 -1.16 -2.97; Ga 2.70 -1.13 1.71; O -1.04 -1.86 -2.70", "H's_wavenumbers_cm⁻¹": [1518, 826, 646], "highest_filled_Kohn–Sham_level_with_over_8%_on_H,_where_near_or_over_the_valence_edge_eV": {"r²SCAN": -1.27, "HSE06": -2.12, "DD-PBE0": -2.88, "HISS": -2.98, "HSE06, relaxed": -2.11}, "formation_energy_eV": {"r²SCAN": 1.58, "HSE06": 1.48, "DD-PBE0": 1.13, "HISS": 1.06, "HSE06, relaxed": 1.45}, "of_which_the_images'_correction_in_r²SCAN_eV": 0.08, "to_add_for_a_free_energy_eV": {"for its H, against 0.05 bar of H₂": {"100 °C": 0.3}}}, {"charge": "−1", "searched_as": "a hydroxyl beside two trapped electrons", "starting_structures": "94, of which 57 gave electrons to the conduction band, 8 went to another place or bonding and 6 trapped their charge elsewhere in the film", "hydrogen_is": "a hydroxyl", "hydrogen": [{"nearest_O_Å": 0.972, "next_O_Å": 2.2, "between_those_O_Å": 3.12, "nearest_O's_metals": "In at 2.12 Å (6 O), Ga at 2.17 Å (6 O), In at 2.52 Å (4 O)", "Bader_charge_e": 0.58}], "trapped_electrons": {"of_the_highest_filled_level": "In with 4 O has 32% (and gains 0.91 e), In with 5 O has 7% (and gains 0.21 e)", "closest_of_those_metals": "In–In at 3.09 Å, against 3.38 in the perfect film"}, "from_the_chosen_site_Å": 3.4, "film's_change": {"furthest_move": "O by 1.86 Å", "move_over_0.5_Å": "8 O, 1 In and 1 Ga", "bonds_broken": "9 In–O and 2 Ga–O", "bonds_made": "6 In–O and 1 Ga–O"}, "atoms_within_3.5_Å_xyz": "H 0.00 0.00 0.00; O -0.13 -0.81 -0.52; O 1.02 1.79 0.77; In -0.36 -0.14 -2.51; Ga -2.18 -1.50 -0.37; O -2.67 0.01 0.69; O 1.14 1.45 -2.07; In 1.90 0.36 2.06; In 2.08 -1.93 0.00; Ga -0.60 2.55 1.23; O 0.45 -1.04 2.79; O -1.06 1.41 2.51; In -1.72 -0.61 2.54; O -1.65 -2.36 1.27; O -1.59 2.84 -0.30; O -2.37 -0.79 -2.11; In 2.60 2.26 -0.62", "H's_wavenumbers_cm⁻¹": [3620, 875, 739], "trapped_electrons'_Kohn–Sham_level_eV": {"r²SCAN": -0.12, "HSE06": -0.61, "DD-PBE0": -1.31, "HISS": -1.09, "HSE06, relaxed": -0.8}, "formation_energy_eV": {"r²SCAN": 1.11, "HSE06": 0.62, "DD-PBE0": 0.26, "HISS": -0.04, "HSE06, relaxed": 0.56}, "of_which_the_images'_correction_in_r²SCAN_eV": 0.09, "relaxed_at_+1,_in_r²SCAN_at_the_lower_cutoff": {"over_the_form_given_at_+1_eV": 0.79, "film's_furthest_atom_from_its_first_place_Å": 1.47}}], "level_(+1/−1)_from_the_conduction_edge_eV": {"r²SCAN": 1.3, "HSE06": 1.01, "DD-PBE0": 0.67, "HISS": 0.54, "HSE06, relaxed": 0.97}, "that_level_with_each_form_at_−1_eV": {"searched as H⁻ on metal": {"r²SCAN": 1.53, "HSE06": 1.44, "DD-PBE0": 1.1, "HISS": 1.09, "HSE06, relaxed": 1.41}, "searched as a hydroxyl beside two trapped electrons": {"r²SCAN": 1.3, "HSE06": 1.01, "DD-PBE0": 0.67, "HISS": 0.54, "HSE06, relaxed": 0.97}}, "stable_charge_at_the_conduction_edge,_before_any_hop": {"r²SCAN": "+1", "HSE06": "+1", "DD-PBE0": "+1", "HISS": "+1", "HSE06, relaxed": "+1"}, "those_methods_agree_on_it": true, "notes": ["In the second form at −1, in r²SCAN, the highest filled level lies over the conduction edge or within 0.3 eV of it, so in a larger cell the band may take its electrons.", "In the second form at −1, a start whose charge was trapped further off, and so doesn't count as this defect's, lay 0.2 eV lower in the search.", "In the second form at −1, the film doesn't go back once the defect is undone, but in r²SCAN stays 0.57 eV over where it began."], "note_on_the_runs": "A run of rough relaxations has up to four, with the time of all and the steps of the longest.", "run_times": ["rough r²SCAN relaxations of a search, in our DFT code, 19 runs (180 to 181 atoms): 47 to 752 s each on 8 vCPUs (AMD EPYC, Intel Xeon).", "relaxations with a learned potential, and not DFT, 2 runs (181 atoms): 5 to 11 s each on one shared H100.", "rough r²SCAN relaxations of a search, in our DFT code, 38 runs (180 to 181 atoms): 116 to 2,582 s each on 4 vCPUs (AMD EPYC, Intel Xeon).", "r²SCAN relaxation and single point, in our DFT code, 6 runs (180 to 181 atoms): 179 to 534 s each on 8 vCPUs (AMD EPYC, Intel Xeon).", "single points in HSE06, DD-PBE0, HISS, with the search for lower states, in our DFT code, 3 runs (181 atoms): 46 to 58 s each on one H100.", "HSE06 relaxation and single point, in our DFT code, 3 runs (181 atoms): 26 to 32 s each on one H100.", "r²SCAN force constants by finite differences, in our DFT code, 3 runs (181 atoms): 212 to 373 s each on 8 vCPUs (AMD EPYC).", "the molecule H₂ in each method, in our DFT code (2 atoms): 61 s on one H200.", "single points in HSE06, DD-PBE0, HISS, with the search for lower states, in our DFT code (180 atoms): 2,782 s on 16 vCPUs (Intel Xeon).", "HSE06 relaxation and single point, in our DFT code (180 atoms): 962 s on 16 vCPUs (Intel Xeon).", "single points in r²SCAN, HSE06, DD-PBE0, HISS, with the search for lower states, in our DFT code (180 atoms): 8,134 s on 32 vCPUs (Intel Xeon).", "single points in HSE06, with the search for lower states, in our DFT code (180 atoms): 44 s on one H100."]}